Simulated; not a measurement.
{"title": "First ligand exchange, on α-cristobalite SiO₂(101) with 4.9 single silanols per nm²: Si₃H₈ binds at O–H and loses SiH₃ as SiH₄", "sort": "first ligand exchange", "process": "Steps of this sort occur in a precursor's half-cycle of atomic layer deposition. These molecules and this surface are one of many combinations that were calculated for comparison, and need not be a working process.", "equation": "O–H* + Si₃H₈ → O–SiH₂(SiH₃)* + SiH₄", "notation": "A star marks what is bound to the surface. SiH₃ is silyl.", "surface": "α-cristobalite SiO₂(101) with 4.9 single silanols per nm²", "molecules": ["Si₃H₈, trisilane", "SiH₄, silane"], "series": [{"series": "on several surfaces: Si₃H₈ binds at X–H and loses SiH₃ as SiH₄", "what_changes": "the surface", "here": "α-cristobalite SiO₂(101) with 4.9 single silanols per nm²"}, {"series": "on α-cristobalite SiO₂(101) with 4.9 single silanols per nm²: SiH₂L₂ binds at O–H and loses L as HL", "what_changes": "the ligand L", "here": "SiH₃"}, {"series": "on α-cristobalite SiO₂(101) with 4.9 single silanols per nm²: a precursor of Si binds at O–H and loses SiH₃ as SiH₄", "what_changes": "the rest of the precursor", "here": "Si₃H₈"}, {"series": "on α-cristobalite SiO₂(101) with 4.9 single silanols per nm²: Si₃H₈ binds at O–H and loses L as HL", "what_changes": "which ligand L reacts", "here": "SiH₃"}], "method": {"slab": "The slab was cut from the bulk crystal, with two sheets of tetrahedra. Its lowest layers are held at the bulk's places, and their cut bonds are capped with H. Its top was annealed with the learned potential PET-MAD-S 1.6, and r²SCAN+rVV10 then chose among several forms. The cell has r²SCAN+rVV10's own lattice constants. For this record DFT relaxed all but the 40 held atoms of the slab's 112 (Si₃₂H₁₆O₆₄), in a periodic cell of 12.86 by 12.86 Å at 99° (1.63 nm²) that is 25 Å high. Any DFT that went into making the slab beforehand, as for its lattice constants, was done in our DFT code, another plane-wave PAW code.", "dft": "Plane-wave PAW DFT in VASP 6.6.1, with a cutoff of 500 eV, the Γ point alone, Gaussian smearing of 0.01 eV and a dipole correction. Each gas is one molecule in a box, at the same cutoff. The PAW datasets are VASP's H_GW, O_GW_new and Si, whose projectors are applied in real space on slabs. Structures were converged on r²SCAN+rVV10's own forces, to 0.03 eV/Å unless a doubt says otherwise, by our optimiser, in which a learned potential only chooses the next point. Each energy is then a single point from a fresh start, with its total moment held at a whole number. Where a closed shell on a slab had orbitals that polarise easily, or a narrow gap, a start with opposed moments was tried too, and a triplet if that won, if the gap was narrow or, in r²SCAN+rVV10, if one atom had filled and empty levels close together. A molecule with a small gap was tried at other total moments. Other methods began from r²SCAN+rVV10's moments, and on a slab kept an open shell's total. The lowest state is given, and that search can miss a lower one. The values in HSE06-D3(BJ), rev-vdW-DF2 and RPBE are such single points on r²SCAN+rVV10's structures, and not those methods' own minima or saddles. RPBE has no dispersion term, so can put a state that dispersion binds, as it does a large adsorbed molecule, far too high. The values on a finer k-mesh are single points on the same structures. Short launches in RPBE start each run, seed its spins, and print the charges of r²SCAN+rVV10's orbitals, which they then hold still. Their energies and forces, of which VASP can warn, aren't used.", "search": "Paths were searched with the potential PET-MAD (PET-MAD-S 1.6, learned from r²SCAN without spin), with D3(BJ) added. From 8 choices of reacting atoms it relaxed 224 poses with the bonds half made, tried to climb from 32 of them to saddles, and drove the bonds from 20 other starts, and found 26 paths, repeats included. The choices were of these sorts: at an OH bonded to one Si, with that group's own hydrogen; at an OH bonded to one Si, whose proton is passed on by an OH bonded to one Si. A second learned potential made 178 further searches for saddles and relaxed 200 poses of the adsorbed gas. The path that is given began as the second potential's proposal. 10 of the lowest paths were then tried in DFT. The record gives one that runs downhill from the gas if there is one, and otherwise the lowest, preferring those without side reactions. Each saddle has a negative curvature in DFT, and was followed down on both sides. A lower path, or another reaction altogether, may exist. Any barrier between the gas and the path's start wasn't searched for in DFT.", "clusters": "A value “on a cluster” is the slab's in HSE06-D3(BJ), plus the named method's less HSE06-D3(BJ)'s on H12OSi4, which is cut from each structure around the reacting atoms, with H on its 3 cut bonds. A gas is its own cluster. Those runs are PySCF's, all-electron and scalar-relativistic (X2C), with density fitting and no counterpoise correction. The functionals are in x2c-TZVPPall with added diffuse functions, and the VV10 and rVV10 terms are evaluated on densities that were converged without them. CCSD(T) is on restricted Hartree–Fock orbitals in x2c-TZVPPall, with a frozen core, and without the empty natural orbitals that MP2 and HSE06 hardly fill. MP2 adds those orbitals and the step to x2c-QZVPPall with diffuse functions, without extrapolating. Whatever the cluster leaves out, such as most of a molecule's binding by dispersion, stays the hybrid's. As a test of the cut, the change from r²SCAN+rVV10 to HSE06-D3(BJ) in the barrier differs by 0.05 eV between cluster and slab, or 3% of that value. In six other cases, ωB97M-V's values on a cluster lay a mean 0.07 eV (6%) from its values on the whole slab in our DFT code, mostly binding more, and 0.19 eV (25%) for one adsorption.", "zero_point_terms": "They are harmonic, from the vibrations of 14 atoms at and around the reacting bonds, with all the others held. Each is for r²SCAN+rVV10's own states, and needn't suit a method whose value is between others. DFT's are from central differences of 0.03 Å, which soften the turning of an X–H, so that a free H₂'s or HF's reads up to about 200i cm⁻¹. "}, "known_errors": ["This sort of step missed our check against measurements. Against 4 measured apparent activation energies, of silanes with silica's OH and of water with Al–CH₃, with zero-point terms added, r²SCAN+rVV10 was off by 0.27 eV on average (31% of their mean size), and too low in 2. On the same structures the error was 0.26 eV (30%) in HSE06-D3(BJ), 0.28 eV (33%) in rev-vdW-DF2, 0.48 eV (56%) in RPBE. Of 5 differences over 0.3 eV between those cases, r²SCAN+rVV10 had the right sign in 3, and was off by 0.45 eV (55%) on average. One reference was measured in supercritical CO₂, and one is our slope through two measured rates. No barrier of a metal precursor, or on a nitride, was checked. As a rough test of energies, one molecule's ligand exchanges in r²SCAN+rVV10 released this share of a whole cycle's measured heat, which includes the film's condensation: 72% for Al₂O₃. These checks, and any counts of repeated searches, are from calculations in our DFT code, another code. On our DFT code's structures for 81 cases, VASP's barriers and energies differed from that code's by a mean 0.016 eV in r²SCAN+rVV10 (1.4% of their mean size), by 0.009 eV or less in HSE06-D3(BJ) and RPBE (under 1%), and by 0.031 eV in rev-vdW-DF2 (3%). In the 38 quickest of 64 cases that were repeated whole, r²SCAN+rVV10's values differed by a median 0.013 eV (1%). But three of those searches ended with another path or site, and had values up to fourfold, or 1.5 eV, apart.", "In 97 random steps of this kind, searched with one potential, a second search with twice the tries found a path more than 0.1 eV lower, or one with no barrier, in 16, where barriers averaged 0.9 eV. Three slower ones hadn't ended, and neither search can find a mechanism that wasn't among its routes.", "In our DFT code, a finer k-mesh moved barriers and reaction energies by under 0.01 eV on average (under 1%), and by 0.17 eV at most.", "Energies are electronic ones, extrapolated to no smearing, with no zero-point, thermal or entropy terms and no spin–orbit coupling. They hold for this slab and coverage, and the slab's size wasn't varied for this case."], "reacting_bonds": {"site_and_mechanism": "at an OH bonded to one Si, with that group's own hydrogen", "bonds_to_form": ["H102–Si120", "Si113–O98"], "bonds_to_break": ["O98–H102", "Si113–Si120"]}, "outcome": "One saddle was found on the path.", "values": [{"quantity": "barrier", "definition": "The energy of the saddle less that of the adsorbed complex. The path itself starts 0.31 eV above the latter, and no barrier between those two was calculated.", "eV": {"r²SCAN+rVV10": 1.8, "CCSD(T) on a cluster": 1.94, "HSE06-D3(BJ)": 1.79, "rev-vdW-DF2": 1.73, "RPBE": 1.66, "ωB97M-V on a cluster": 1.84, "r²SCAN+rVV10 on a finer k-mesh": 1.8}, "agreement": "The slab's 3 methods with dispersion span 0.07 eV, or 4% of r²SCAN+rVV10's value.", "zero_point_term_to_add_eV": {"r²SCAN+rVV10": -0.06}}, {"quantity": "saddle's energy from the gas", "definition": "The energy of the saddle less that of the reactants apart. It's negative where the saddle lies below the gas's level.", "eV": {"r²SCAN+rVV10": 1.31, "CCSD(T) on a cluster": 1.37, "HSE06-D3(BJ)": 1.19, "rev-vdW-DF2": 1.26, "RPBE": 2.0, "ωB97M-V on a cluster": 1.26, "r²SCAN+rVV10 on a finer k-mesh": 1.31}, "agreement": "The slab's 3 methods with dispersion agree on the sign, and span 0.12 eV, or 9% of r²SCAN+rVV10's value. RPBE, without dispersion, has the same sign as r²SCAN+rVV10.", "zero_point_term_to_add_eV": {"r²SCAN+rVV10": -0.03}}, {"quantity": "reverse barrier", "definition": "The energy of the saddle less that of the path's end.", "eV": {"r²SCAN+rVV10": 2.48, "CCSD(T) on a cluster": 2.81, "HSE06-D3(BJ)": 2.43, "rev-vdW-DF2": 2.37, "RPBE": 2.43, "ωB97M-V on a cluster": 2.7, "r²SCAN+rVV10 on a finer k-mesh": 2.48}, "agreement": "The slab's 3 methods with dispersion span 0.11 eV, or 4% of r²SCAN+rVV10's value.", "zero_point_term_to_add_eV": {"r²SCAN+rVV10": 0.0}}, {"quantity": "largest rise", "definition": "Each method's own largest rise from one state to a later one, between the reactants and the products, among the states that it calculated. In r²SCAN+rVV10 it's from the adsorbed complex to the saddle.", "eV": {"r²SCAN+rVV10": 1.8, "CCSD(T) on a cluster": 1.94, "HSE06-D3(BJ)": 1.79, "rev-vdW-DF2": 1.73, "RPBE": 2.0, "ωB97M-V on a cluster": 1.84, "r²SCAN+rVV10 on a finer k-mesh": 1.8}, "agreement": "The slab's 3 methods with dispersion span 0.07 eV, or 4% of r²SCAN+rVV10's value.", "zero_point_term_to_add_eV": {"r²SCAN+rVV10": -0.06}}, {"quantity": "adsorption energy", "definition": "The energy of the adsorbed complex less that of the reactants apart. It's negative where the gas binds, before it reacts. Only places near the reacting sites were searched.", "eV": {"r²SCAN+rVV10": -0.49, "CCSD(T) on a cluster": -0.57, "HSE06-D3(BJ)": -0.6, "rev-vdW-DF2": -0.47, "RPBE": 0.33, "ωB97M-V on a cluster": -0.58, "r²SCAN+rVV10 on a finer k-mesh": -0.48}, "agreement": "The slab's 3 methods with dispersion agree on the sign, and span 0.13 eV, or 27% of r²SCAN+rVV10's value. RPBE, without dispersion, has the opposite sign to r²SCAN+rVV10.", "zero_point_term_to_add_eV": {"r²SCAN+rVV10": 0.03}}, {"quantity": "reaction energy", "definition": "The energy of the products apart less that of the reactants apart. It's negative where the step releases energy. The surface after was relaxed from this path's end, and may not be in its lowest form.", "eV": {"r²SCAN+rVV10": -0.94, "CCSD(T) on a cluster": -1.18, "HSE06-D3(BJ)": -0.96, "rev-vdW-DF2": -0.89, "RPBE": -0.58, "ωB97M-V on a cluster": -1.17, "r²SCAN+rVV10 on a finer k-mesh": -0.94}, "agreement": "The slab's 3 methods with dispersion agree on the sign, and span 0.07 eV, or 7% of r²SCAN+rVV10's value. RPBE, without dispersion, has the same sign as r²SCAN+rVV10.", "zero_point_term_to_add_eV": {"r²SCAN+rVV10": -0.06}}, {"quantity": "reaction energy to the lowest product found", "definition": "The same equation's energy, to the lowest product of a separate search over sites and conformers, which a learned potential proposed and DFT relaxed. No path to that product was calculated. This case's series take this value. Its route or site, before it relaxed: at an OH bonded to one Si, with that group's own hydrogen. In it O105 is bonded to Si81 and Si113; Si113 is bonded to H115, H114, O105 and Si116. It's the lower of the two in r²SCAN+rVV10, but in RPBE the product of the plain reaction energy lies lower.", "eV": {"r²SCAN+rVV10": -1.01, "HSE06-D3(BJ)": -1.01, "rev-vdW-DF2": -0.96, "RPBE": -0.49, "r²SCAN+rVV10 on a finer k-mesh": -1.01}, "agreement": "The slab's 3 methods with dispersion agree on the sign, and span 0.05 eV, or 5% of r²SCAN+rVV10's value. RPBE, without dispersion, has the same sign as r²SCAN+rVV10."}, {"quantity": "reaction energy before anything leaves", "definition": "The energy of the path's end less that of the reactants apart.", "eV": {"r²SCAN+rVV10": -1.17, "CCSD(T) on a cluster": -1.44, "HSE06-D3(BJ)": -1.25, "rev-vdW-DF2": -1.11, "RPBE": -0.43, "ωB97M-V on a cluster": -1.44, "r²SCAN+rVV10 on a finer k-mesh": -1.17}, "agreement": "The slab's 3 methods with dispersion agree on the sign, and span 0.14 eV, or 12% of r²SCAN+rVV10's value. RPBE, without dispersion, has the same sign as r²SCAN+rVV10.", "zero_point_term_to_add_eV": {"r²SCAN+rVV10": -0.02}}, {"quantity": "desorption energy of what leaves", "definition": "The energy of the products apart less that of the path's end. It includes the surface's relaxation afterwards, and no barrier to it was searched for.", "eV": {"r²SCAN+rVV10": 0.23, "CCSD(T) on a cluster": 0.26, "HSE06-D3(BJ)": 0.29, "rev-vdW-DF2": 0.22, "RPBE": -0.14, "ωB97M-V on a cluster": 0.26, "r²SCAN+rVV10 on a finer k-mesh": 0.23}, "agreement": "The slab's 3 methods with dispersion agree on the sign, and span 0.07 eV, or 30% of r²SCAN+rVV10's value. RPBE, without dispersion, has the opposite sign to r²SCAN+rVV10.", "zero_point_term_to_add_eV": {"r²SCAN+rVV10": -0.04}}], "rate_constants": {"about": "log₁₀ of rates in s⁻¹ over one saddle at one site, by harmonic transition-state theory. Each takes its method's energies, and r²SCAN+rVV10's quantum vibrations of the atoms that the zero-point terms cover, with those under 50 cm⁻¹ raised to that. The spread is that of the methods with dispersion. It isn't the whole error, since tunnelling, other paths, anharmonic motion and the other atoms' entropy are left out. None is given where a barrier is too low for the theory, or from a molecule that the method binds by under 3kT. They haven't been checked against measurements, and aren't rates of growth or etching.", "tables": [{"of": "From the gas over the saddle. It's for a free site and an ideal gas at 1 Torr, and holds while adsorbed molecules mostly desorb again. None is given where they would mostly fill the site.", "rates": [{"celsius": 100, "log10_per_second": {"r²SCAN+rVV10": -17.5, "CCSD(T) on a cluster": -18.3, "HSE06-D3(BJ)": -15.8, "rev-vdW-DF2": -16.8, "RPBE": -26.8, "ωB97M-V on a cluster": -16.9}, "spread_in_decades": 2.5}, {"celsius": 200, "log10_per_second": {"r²SCAN+rVV10": -13.8, "CCSD(T) on a cluster": -14.3, "HSE06-D3(BJ)": -12.4, "rev-vdW-DF2": -13.2, "RPBE": -21.1, "ωB97M-V on a cluster": -13.2}, "spread_in_decades": 1.9}, {"celsius": 300, "log10_per_second": {"r²SCAN+rVV10": -11.3, "CCSD(T) on a cluster": -11.8, "HSE06-D3(BJ)": -10.2, "rev-vdW-DF2": -10.8, "RPBE": -17.3, "ωB97M-V on a cluster": -10.8}, "spread_in_decades": 1.6}, {"celsius": 400, "log10_per_second": {"r²SCAN+rVV10": -9.5, "CCSD(T) on a cluster": -9.9, "HSE06-D3(BJ)": -8.6, "rev-vdW-DF2": -9.1, "RPBE": -14.6, "ωB97M-V on a cluster": -9.1}, "spread_in_decades": 1.3}]}, {"of": "From the adsorbed complex over the saddle. The molecule can desorb instead, so this doesn't rank gases by how readily they react.", "rates": [{"celsius": 100, "log10_per_second": {"r²SCAN+rVV10": -12.0, "CCSD(T) on a cluster": -13.9, "HSE06-D3(BJ)": -11.9, "rev-vdW-DF2": -11.0, "RPBE": null, "ωB97M-V on a cluster": -12.5}, "spread_in_decades": 2.9}, {"celsius": 200, "log10_per_second": {"r²SCAN+rVV10": -7.0, "CCSD(T) on a cluster": -8.5, "HSE06-D3(BJ)": -6.9, "rev-vdW-DF2": -6.3, "RPBE": null, "ωB97M-V on a cluster": -7.5}, "spread_in_decades": 2.2}, {"celsius": 300, "log10_per_second": {"r²SCAN+rVV10": -3.8, "CCSD(T) on a cluster": -5.1, "HSE06-D3(BJ)": -3.7, "rev-vdW-DF2": -3.2, "RPBE": null, "ωB97M-V on a cluster": -4.2}, "spread_in_decades": 1.9}, {"celsius": 400, "log10_per_second": {"r²SCAN+rVV10": -1.6, "CCSD(T) on a cluster": -2.6, "HSE06-D3(BJ)": -1.5, "rev-vdW-DF2": -1.0, "RPBE": null, "ωB97M-V on a cluster": -1.9}, "spread_in_decades": 1.6}]}, {"of": "Backwards from the path's end over the saddle. The molecule can desorb instead, so this doesn't rank gases by how readily they react.", "rates": [{"celsius": 100, "log10_per_second": {"r²SCAN+rVV10": -22.2, "CCSD(T) on a cluster": -26.7, "HSE06-D3(BJ)": -21.6, "rev-vdW-DF2": -20.8, "RPBE": null, "ωB97M-V on a cluster": -25.2}, "spread_in_decades": 5.9}, {"celsius": 200, "log10_per_second": {"r²SCAN+rVV10": -15.2, "CCSD(T) on a cluster": -18.7, "HSE06-D3(BJ)": -14.7, "rev-vdW-DF2": -14.0, "RPBE": null, "ωB97M-V on a cluster": -17.5}, "spread_in_decades": 4.7}, {"celsius": 300, "log10_per_second": {"r²SCAN+rVV10": -10.6, "CCSD(T) on a cluster": -13.5, "HSE06-D3(BJ)": -10.2, "rev-vdW-DF2": -9.7, "RPBE": null, "ωB97M-V on a cluster": -12.5}, "spread_in_decades": 3.8}, {"celsius": 400, "log10_per_second": {"r²SCAN+rVV10": -7.4, "CCSD(T) on a cluster": -9.9, "HSE06-D3(BJ)": -7.0, "rev-vdW-DF2": -6.6, "RPBE": null, "ωB97M-V on a cluster": -9.0}, "spread_in_decades": 3.3}]}]}, "notes": ["HSE06-D3(BJ)'s exact exchange is on VASP's coarser grid (PRECFOCK = Fast). "], "states": {"about": "All of these are r²SCAN+rVV10's, unless a key names another method. An atom's number is its place in the cell, and a bonded neighbour is any atom within about 1.3 times the sum of the covalent radii, which at a saddle can be a mere contact. Energies count from the surface before the step, with any arriving gas far away. An imaginary wavenumber is from DFT's curvature along a direction that the optimiser's model gave, so its size is roughly a lower limit. Stiff vibrations are the harmonic ones above 1300 cm⁻¹, of the atoms around the reacting bonds alone. A slab's gap and edges are those of the whole thin slab at its k-points, surface states and underside included, so they aren't the material's own. Where a molecule has no bound empty level, its LUMO is a state of its box. The dipole is the whole cell's, and is positive where its positive end is on top. Bader's charges are left out where their basins were doubtful, and on a slab with covalent bonds between like atoms, where their signs can mislead. Hirshfeld's are on another scale, and are usually several times smaller. ", "in_order": [{"state": "the surface before the step", "is": "a minimum", "lengths_Å": {"O98–H102": 0.97}, "stiff_vibrations_per_cm": [3705], "bonded_neighbours_Å": {"O98": "H102 0.97, Si74 1.63", "H102": "O98 0.97"}, "hirshfeld_charges_e": {"O98": -0.29, "H102": 0.15}, "gap_eV": {"r²SCAN+rVV10": 6.71, "HSE06-D3(BJ)": 7.75}, "band_edges_from_the_vacuum_eV": {"r²SCAN+rVV10": {"highest_filled": -8.31, "lowest_empty": -1.59}, "HSE06-D3(BJ)": {"highest_filled": -9.19, "lowest_empty": -1.44}}, "dipole_e_Å": -0.1}, {"state": "the arriving gas", "is": "a molecule of Si₃H₈", "lengths_Å": {"Si113–Si120": 2.33}, "stiff_vibrations_per_cm": [2191, 2200, 2205, 2210, 2218, 2220, 2220, 2224], "bonded_neighbours_Å": {"Si113": "H114 1.49, H115 1.49, Si116 2.33, Si120 2.33", "Si120": "H121 1.48, H122 1.48, H123 1.48, Si113 2.33"}, "hirshfeld_charges_e": {"Si113": 0.14, "Si120": 0.21}, "homo_lumo_gap_eV": {"r²SCAN+rVV10": 6.36, "HSE06-D3(BJ)": 6.9}}, {"state": "the adsorbed complex", "is": "a minimum off the path, the lowest that was found with the gas whole, which may lie at another site", "energy_eV": -0.49, "lengths_Å": {"Si113–Si120": 2.34, "H123–Si83": 3.04, "Si113–O87": 3.52}, "bonded_neighbours_Å": {"Si83": "O77 1.62, O87 1.62, O59 1.62, O107 1.63", "O87": "Si63 1.62, Si83 1.62", "Si113": "H114 1.49, H115 1.49, Si116 2.34, Si120 2.34", "Si120": "H123 1.48, H121 1.48, H122 1.49, Si113 2.34", "H123": "Si120 1.48"}, "hirshfeld_charges_e": {"Si83": 0.58, "O87": -0.29, "Si113": 0.14, "Si120": 0.2, "H123": -0.07}, "gap_eV": {"r²SCAN+rVV10": 5.6, "HSE06-D3(BJ)": 6.22}, "dipole_e_Å": -0.14}, {"state": "the path's start", "is": "a minimum", "energy_eV": -0.17, "lengths_Å": {"H102–Si120": 3.58, "Si113–O98": 3.28, "O98–H102": 0.96, "Si113–Si120": 2.33}}, {"state": "the saddle", "is": "a saddle", "energy_eV": 1.31, "lengths_Å": {"H102–Si120": 2.29, "Si113–O98": 1.85, "O98–H102": 1.01, "Si113–Si120": 2.76}, "angles_deg": {"O98–H102–Si120": 130, "Si113–Si120–H102": 51, "H102–O98–Si113": 98, "Si120–Si113–O98": 80}, "imaginary_wavenumber_per_cm": 202, "bonded_neighbours_Å": {"O98": "H102 1.01, Si74 1.70, Si113 1.85", "H102": "O98 1.01", "Si113": "H114 1.48, H115 1.51, O98 1.85, Si116 2.33, Si120 2.76", "Si120": "H123 1.49, H122 1.51, H121 1.52, Si113 2.76"}, "hirshfeld_charges_e": {"O98": -0.18, "H102": 0.12, "Si113": 0.23, "Si120": 0.1}, "gap_eV": {"r²SCAN+rVV10": 4.0, "HSE06-D3(BJ)": 4.61}, "dipole_e_Å": -0.28}, {"state": "the path's end", "is": "a minimum", "energy_eV": -1.17, "lengths_Å": {"H102–Si120": 1.49, "Si113–O98": 1.65, "O98–H102": 3.87, "Si113–Si120": 5.09}, "bonded_neighbours_Å": {"O98": "Si74 1.62, Si113 1.65", "H102": "Si120 1.49", "Si113": "H115 1.49, H114 1.49, O98 1.65, Si116 2.34", "Si120": "H121 1.47, H123 1.48, H122 1.49, H102 1.49"}, "hirshfeld_charges_e": {"O98": -0.3, "H102": -0.07, "Si113": 0.32, "Si120": 0.3}, "gap_eV": {"r²SCAN+rVV10": 5.8, "HSE06-D3(BJ)": 6.57}, "dipole_e_Å": 0.2}, {"state": "the surface after the step", "is": "a minimum", "lengths_Å": {"Si113–O98": 1.65}, "stiff_vibrations_per_cm": [2185, 2196, 2213, 2225, 2230], "bonded_neighbours_Å": {"O98": "Si74 1.62, Si113 1.65", "Si113": "H115 1.49, H114 1.49, O98 1.65, Si116 2.34"}, "hirshfeld_charges_e": {"O98": -0.3, "Si113": 0.32}, "gap_eV": {"r²SCAN+rVV10": 5.73, "HSE06-D3(BJ)": 6.47}, "band_edges_from_the_vacuum_eV": {"r²SCAN+rVV10": {"highest_filled": -7.25, "lowest_empty": -1.52}, "HSE06-D3(BJ)": {"highest_filled": -7.78, "lowest_empty": -1.31}}, "dipole_e_Å": 0.1}, {"state": "the leaving gas", "is": "a molecule of SiH₄", "lengths_Å": {"H102–Si120": 1.48}, "stiff_vibrations_per_cm": [2232, 2243, 2243, 2244], "bonded_neighbours_Å": {"H102": "Si120 1.48", "Si120": "H121 1.48, H102 1.48, H123 1.48, H122 1.48"}, "hirshfeld_charges_e": {"H102": -0.07, "Si120": 0.29}, "homo_lumo_gap_eV": {"r²SCAN+rVV10": 8.75, "HSE06-D3(BJ)": 9.0}}]}, "structures": {"about": "Positions in Å of the reacting groups and the atoms that hold them, with the vacuum along +z. The slab is periodic in its plane, so two bonded atoms may be printed a cell apart. The minima and saddles are r²SCAN+rVV10's.", "the path's start": "Si74 1.20 10.59 12.36; O98 1.29 11.22 13.86; H102 1.14 12.16 13.98; Si113 2.22 9.36 16.40; H114 0.73 9.33 16.35; H115 2.76 8.98 15.07; Si116 3.01 7.89 18.02; H117 2.69 6.48 17.69; H118 4.49 8.02 18.14; H119 2.41 8.21 19.34; Si120 2.94 11.50 17.00; H121 2.41 12.59 16.14; H122 4.42 11.58 16.96; H123 2.54 11.80 18.40", "the saddle": "Si74 1.19 10.55 12.29; O98 1.26 11.20 13.86; H102 1.95 11.87 14.18; Si113 0.75 10.52 15.49; H114 -0.26 11.35 16.19; H115 -0.08 9.54 14.70; Si116 2.09 9.06 16.73; H117 1.31 7.88 17.17; H118 3.16 8.61 15.80; H119 2.72 9.72 17.90; Si120 2.54 12.45 16.32; H121 2.76 13.90 15.92; H122 3.98 12.04 16.54; H123 2.00 12.58 17.70", "the path's end": "Si74 1.22 10.57 12.35; O98 1.31 11.26 13.81; H102 3.09 13.92 15.97; Si113 0.89 10.97 15.38; H114 0.43 12.26 15.95; H115 -0.24 10.00 15.43; Si116 2.71 10.15 16.60; H117 2.22 9.69 17.93; H118 3.35 9.00 15.91; H119 3.73 11.20 16.83; Si120 4.41 14.61 15.88; H121 4.58 15.16 14.52; H122 5.46 13.60 16.15; H123 4.47 15.68 16.90"}, "run_times": ["search for the step's paths with the learned potential PET-MAD and D3(BJ) (123 atoms): 7,856 s on 16 vCPUs (AMD EPYC).", "first guesses at the step's saddles with the learned potential PET-MAD and D3(BJ) (123 atoms): 510 s on 16 vCPUs (AMD EPYC).", "searches for saddles and their ends with a learned potential, and not DFT, 3 runs (123 atoms): 40 to 482 s each on one shared H100.", "relaxations with a learned potential, and not DFT, 2 runs (118 to 123 atoms): 41 to 48 s each on one shared H100.", "checks of the proposed structures with the learned potential PET-MAD and D3(BJ), 2 runs (123 atoms): 60 to 164 s each on 8 vCPUs (AMD EPYC, Intel Xeon).", "search for the lowest product with the learned potential PET-MAD and D3(BJ) (123 atoms): 602 s on 16 vCPUs (AMD EPYC).", "single points of a molecule or a capped cluster in HSE06-D3(BJ), ωB97M-V, r²SCAN+rVV10, in a triple-zeta basis, in PySCF, 7 runs (5 to 17 atoms): 14 to 166 s each on 8 vCPUs (AMD EPYC, Intel Xeon).", "CCSD(T) of a molecule or a capped cluster in a triple-zeta basis, with MP2 in a quadruple-zeta one, in PySCF, 7 runs (5 to 17 atoms): 8 to 218 s each on 8 vCPUs (AMD EPYC, Intel Xeon)."]}